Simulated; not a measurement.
{"formula": "B4C", "space_group": "Cm", "property": "a dopant's or impurity's charge states, levels and formation energy", "of": {"defect": "I on C's site", "site": ["C", "2a", 0.5729, 0, 0.9234]}, "series": ["Guests on C's site in B4C (Cm)", "I on C's site in different crystals"], "results": {"r²SCAN": {"method": {"name": "r²SCAN supercell at one k-point, searched from several starting structures in PBEsol, corrected for its size, and set against HSE06's band edges", "program": "VASP 6.6.1 for the supercells and the alignment of the band edges, and our DFT code for the host's permittivities, gap in HSE06 and competing phases, with our own scripts for the search, the relaxations and the size correction", "known_error": "As it's run here, against 16 measured levels of s and p elements on a site (12 in Si or Ge), this method was 0.09 eV off on average, or 7% of the gap (34% at worst), where guessing mid-gap is 31% off. That passed our mark. It gave no value for 2 more. The tests of the method as it's run here weren't blind: the calculation, and our rules for which values count, were refined after results on those cases had been seen, though nothing was fitted to them. Formation energies were checked only for 8 interstitial 3d metals in Si, and were 0.43 eV (16%) from measured ones on average, and mostly too low.", "formation_energies": "They are VASP's, and aren't shifted to our DFT code's, since no repeat in that code gave one. Only one of the host's elements is set by our DFT code's formation energy of the host. VASP's PAW files here are lighter, and on 247 binary compounds such files' formation energies differed from our DFT code's by 2% on average, but by up to 0.6 eV an ion in oxides."}, "values": {"stable_charges": null, "transition_levels": null, "formation_energy_with_fermi_level_at_valence_band_top_eV": null, "formation_energy_with_fermi_level_in_mid_gap_eV": null}}, "HSE06": {"method": {"name": "HSE06 supercell at one k-point, with the atoms relaxed from where r²SCAN left them after a search in PBEsol, and corrected for its size", "program": "Our DFT code, after the semilocal runs in VASP 6.6.1, with our own scripts for the search, the relaxations and the size correction", "known_error": "As it's run here, against 18 measured levels of s and p elements on a site (13 in Si or Ge), this method was 0.08 eV off on average, or 9% of the gap (36% at worst), and mostly too high, where guessing mid-gap is 32% off. That passed our mark. The tests of the method as it's run here weren't blind: the calculation, and our rules for which values count, were refined after results on those cases had been seen, though nothing was fitted to them."}, "values": {"stable_charges": null, "transition_levels": null}}, "DD-RSH-CAM": {"method": {"name": "DD-RSH-CAM supercell at one k-point, with the atoms relaxed from where r²SCAN left them after a search in PBEsol, and corrected for its size", "program": "Our DFT code, after the semilocal runs in VASP 6.6.1, with our own scripts for the search, the relaxations and the size correction", "known_error": "As it's run here, against 16 measured levels of s and p elements on a site (13 in Si or Ge), this method was 0.10 eV off on average, or 10% of the gap (42% at worst), and mostly too high, where guessing mid-gap is 31% off. That passed our mark. It gave no value for 2 more. The tests of the method as it's run here weren't blind: the calculation, and our rules for which values count, were refined after results on those cases had been seen, though nothing was fitted to them."}, "values": {"stable_charges": null, "transition_levels": null}}}, "agreement": "No functional gave this defect settled charges or levels, so there are none to compare.", "explaining_quantities": {"about": "These are for the first supercell, and the charges that came out stable, except those whose energy is only an estimate. Each functional relaxes from the last one's structure, and stops once it's predicted to gain under 8 meV more (16 in r²SCAN, after its first step), so distances may be a few hundredths of an Å off its own minimum, or still the last one's. One k-point can split bonds that should be equal, by as much as 6% for a soft centre in a narrow gap, and so a splitting of that size doesn't show a real distortion. A guest's move off its site may be false too. Orbitals are Kohn–Sham ones at the supercell's one k-point, which misses the band edges, and count from that functional's own valence-band top with no correction for the cell's charge, so they aren't transition levels. The nearest atoms needn't all be bonded.", "host_band_edges_on_r²SCAN's_structure_with_the_mean_potentials_aligned": {"r²SCAN": {"valence_band_top_eV": 0.0, "conduction_band_bottom_eV": 3.24}, "HSE06": {"valence_band_top_eV": -0.43, "conduction_band_bottom_eV": 3.37}}, "r²SCAN": {"moments_and_shares": "within VASP's atomic spheres", "nearest_atoms_of_the_replaced_atom_Å": {"B": [1.43, 1.6, 1.61, 1.61]}, "by_charge": {"+2": {"is_settled": false, "nearest_atoms_Å": {"B": [2.03, 2.04, 2.04], "C": [2.7]}, "guest_off_its_site_Å": 0.47, "largest_move_of_a_host_atom_Å": 1.98, "the_cell's_moment_μB": 1, "moment_on_the_guest_μB": 0.01, "highest_filled_orbital": {"eV": 1.05, "percent_on_the_guest": 2}, "lowest_empty_orbital": {"eV": 1.71, "percent_on_the_guest": 2}}, "+1": {"is_settled": false, "nearest_atoms_Å": {"B": [2.03, 2.04, 2.05, 2.69]}, "guest_off_its_site_Å": 0.49, "largest_move_of_a_host_atom_Å": 1.98, "the_cell's_moment_μB": 0, "highest_filled_orbital": {"eV": 0.83, "percent_on_the_guest": 1}, "lowest_empty_orbital": {"eV": 2.7, "percent_on_the_guest": 2}}, "-2": {"is_settled": false, "nearest_atoms_Å": {"B": [2.06, 2.06, 2.07], "C": [2.75]}, "guest_off_its_site_Å": 0.54, "largest_move_of_a_host_atom_Å": 2.18, "the_cell's_moment_μB": 1, "moment_on_the_guest_μB": 0.0, "highest_filled_orbital": {"eV": 1.92, "percent_on_the_guest": 1}, "lowest_empty_orbital": {"eV": 2.39, "percent_on_the_guest": 1}}, "-3": {"is_settled": false, "nearest_atoms_Å": {"B": [2.06, 2.06, 2.07], "C": [2.73]}, "guest_off_its_site_Å": 0.56, "largest_move_of_a_host_atom_Å": 2.15, "the_cell's_moment_μB": 0, "highest_filled_orbital": {"eV": 1.96, "percent_on_the_guest": 1}, "lowest_empty_orbital": {"eV": 3.18, "percent_on_the_guest": 2}}}}, "HSE06": {"moments_and_shares": "Hirshfeld's and Voronoi's, in our DFT code", "nearest_atoms_of_the_replaced_atom_Å": {"B": [1.43, 1.6, 1.61, 1.61]}, "by_charge": {"+2": {"is_settled": false, "nearest_atoms_Å": {"B": [2.02, 2.03, 2.04], "C": [2.68]}, "guest_off_its_site_Å": 0.49, "largest_move_of_a_host_atom_Å": 1.98, "the_cell's_moment_μB": 1, "moment_on_the_guest_μB": 0.02, "highest_filled_orbital": {"eV": 1.12, "percent_on_the_guest": 1}, "lowest_empty_orbital": {"eV": 2.23, "percent_on_the_guest": 2}}, "+1": {"is_settled": false, "nearest_atoms_Å": {"B": [2.03, 2.03, 2.04], "C": [2.67]}, "guest_off_its_site_Å": 0.51, "largest_move_of_a_host_atom_Å": 1.99, "the_cell's_moment_μB": 0, "highest_filled_orbital": {"eV": 0.78, "percent_on_the_guest": 1}, "lowest_empty_orbital": {"eV": 3.29, "percent_on_the_guest": 2}}, "-2": {"is_settled": false, "nearest_atoms_Å": {"B": [2.05, 2.05, 2.06], "C": [2.73]}, "guest_off_its_site_Å": 0.56, "largest_move_of_a_host_atom_Å": 2.18, "the_cell's_moment_μB": 1, "moment_on_the_guest_μB": 0.01, "highest_filled_orbital": {"eV": 2.09, "percent_on_the_guest": 1}, "lowest_empty_orbital": {"eV": 2.93, "percent_on_the_guest": 1}}, "-3": {"is_settled": false, "nearest_atoms_Å": {"B": [2.06, 2.06, 2.06], "C": [2.71]}, "guest_off_its_site_Å": 0.57, "largest_move_of_a_host_atom_Å": 2.15, "the_cell's_moment_μB": 0, "highest_filled_orbital": {"eV": 2.07, "percent_on_the_guest": 1}, "lowest_empty_orbital": {"eV": 3.73, "percent_on_the_guest": 1}}}}, "DD-RSH-CAM": {"moments_and_shares": "Hirshfeld's and Voronoi's, in our DFT code", "nearest_atoms_of_the_replaced_atom_Å": {"B": [1.43, 1.6, 1.61, 1.61]}, "by_charge": {"+2": {"is_settled": false, "nearest_atoms_Å": {"B": [2.02, 2.03, 2.04], "C": [2.68]}, "guest_off_its_site_Å": 0.49, "largest_move_of_a_host_atom_Å": 1.98, "the_cell's_moment_μB": 1, "moment_on_the_guest_μB": 0.03, "highest_filled_orbital": {"eV": 1.12, "percent_on_the_guest": 2}, "lowest_empty_orbital": {"eV": 2.47, "percent_on_the_guest": 2}}, "+1": {"is_settled": false, "nearest_atoms_Å": {"B": [2.02, 2.03, 2.04], "C": [2.68]}, "guest_off_its_site_Å": 0.51, "largest_move_of_a_host_atom_Å": 1.98, "the_cell's_moment_μB": 0, "highest_filled_orbital": {"eV": 0.77, "percent_on_the_guest": 1}, "lowest_empty_orbital": {"eV": 3.51, "percent_on_the_guest": 2}}, "-2": {"is_settled": false, "nearest_atoms_Å": {"B": [2.05, 2.05, 2.07], "C": [2.72]}, "guest_off_its_site_Å": 0.56, "largest_move_of_a_host_atom_Å": 2.18, "the_cell's_moment_μB": 1, "moment_on_the_guest_μB": 0.01, "highest_filled_orbital": {"eV": 2.05, "percent_on_the_guest": 1}, "lowest_empty_orbital": {"eV": 3.14, "percent_on_the_guest": 1}}, "-3": {"is_settled": false, "nearest_atoms_Å": {"B": [2.06, 2.06, 2.06], "C": [2.7]}, "guest_off_its_site_Å": 0.58, "largest_move_of_a_host_atom_Å": 2.14, "the_cell's_moment_μB": 0, "highest_filled_orbital": {"eV": 2.04, "percent_on_the_guest": 1}, "lowest_empty_orbital": {"eV": 3.93, "percent_on_the_guest": 1}}}}}, "structure": {"host": {"relaxed_in": "r²SCAN", "relaxed_by": "our DFT code", "cell": {"a": 8.752, "b": 5.594, "c": 5.045, "beta": 118.81}, "sites": [["B", "2a", 0, 0, 0], ["B", "2a", 0.1853, 0, 0.6569], ["B", "2a", 0.3835, 0, 0.6313], ["B", "2a", 0.694, 0, 0.8085], ["B", "4b", 0.0249, 0.1624, 0.324], ["B", "4b", 0.1327, 0.2567, 0.1186], ["B", "4b", 0.251, 0.2543, 0.5142], ["B", "4b", 0.3567, 0.1609, 0.3041], ["C", "2a", 0.1965, 0, 0.9944], ["C", "2a", 0.5729, 0, 0.9234], ["C", "2a", 0.8176, 0, 0.701]], "starting_structure": "a calculated one from the Alexandria database"}, "defect_in_r²SCAN": {"supercell_vectors_Å": [[-4.862, 0.0, 8.841], [-8.752, -5.594, 0.0], [8.752, -5.594, 0.0]], "the_16_nearest_atoms_from_the_guest_by_charge_Å": {"+2, not settled": [["B", -1.56, 0.0, -1.3], ["B", -0.34, 1.61, 1.2], ["B", -0.35, -1.61, 1.21], ["C", 2.55, -0.01, -0.88], ["B", 2.64, -0.1, 0.69], ["B", -0.85, 0.9, -2.61], ["B", -0.85, -0.91, -2.61], ["C", 0.51, -2.88, 0.57], ["C", 0.51, 2.89, 0.56], ["B", 2.17, 1.35, -1.59], ["B", 2.16, -1.37, -1.6], ["B", 1.16, 1.98, 1.97], ["B", 1.13, -1.99, 1.99], ["B", 0.61, 1.86, -2.43], ["B", 0.61, -1.87, -2.43], ["B", -2.3, -1.46, -1.65]], "+1, not settled": [["B", -1.57, 0.01, -1.28], ["B", -0.37, 1.61, 1.2], ["B", -0.37, -1.6, 1.22], ["B", 2.58, -0.16, 0.74], ["C", 2.56, -0.02, -0.85], ["B", -0.87, -0.9, -2.6], ["B", -0.87, 0.91, -2.59], ["C", 0.48, -2.88, 0.59], ["C", 0.48, 2.89, 0.56], ["B", 2.16, 1.34, -1.57], ["B", 2.15, -1.36, -1.58], ["B", 1.14, 1.99, 1.97], ["B", 1.08, -1.99, 2.05], ["B", 0.6, -1.86, -2.42], ["B", 0.6, 1.86, -2.42], ["B", 1.21, 2.79, -0.95]], "-2, not settled": [["B", -1.63, -0.05, -1.25], ["B", -0.42, 1.62, 1.2], ["B", -0.43, -1.64, 1.18], ["C", 2.62, 0.07, -0.83], ["B", -0.93, 0.87, -2.56], ["B", -0.93, -0.96, -2.55], ["B", 2.8, 0.07, 0.69], ["C", 0.43, 2.89, 0.57], ["B", 2.13, 1.38, -1.56], ["C", 0.43, -2.9, 0.56], ["B", 2.2, -1.31, -1.54], ["B", 1.09, -1.99, 1.96], ["B", 1.07, 1.98, 2.0], ["B", 0.58, -1.85, -2.39], ["B", 0.55, 1.85, -2.41], ["B", 1.18, -2.78, -0.93]], "-3, not settled": [["B", -1.64, -0.06, -1.24], ["B", -0.44, 1.62, 1.2], ["B", -0.44, -1.64, 1.18], ["C", 2.59, 0.06, -0.84], ["B", 2.74, 0.08, 0.7], ["B", -0.94, 0.86, -2.56], ["B", -0.95, -0.96, -2.54], ["B", 2.11, 1.37, -1.57], ["C", 0.42, 2.89, 0.57], ["B", 2.18, -1.32, -1.54], ["C", 0.43, -2.9, 0.57], ["B", 1.08, -2.0, 1.97], ["B", 1.05, 1.97, 2.02], ["B", 0.57, -1.87, -2.38], ["B", 0.54, 1.85, -2.41], ["B", 1.13, 2.79, -0.95]]}}}, "notes": {"on all the methods": ["Charges from +3 to −3 were calculated, in a supercell of 120 atoms whose images lie 10.1 Å apart. There, at one mean-value k-point, away from Γ, VASP relaxed 118 defect structures with PBEsol, and then, with r²SCAN, the best at each charge that the defect held. A relaxation stops, often at its first step in the second functional, once it is predicted to gain under 4 meV more in the first or 8 meV in the second (16 after its first step), and that gain is counted. One that runs out of steps may have up to 50 meV left. The size correction (after Kumagai and Oba) uses a static permittivity of 7.3 to 8.2 by axis. Each of three sites of C had its own search through the charges. The numbers here are for the site C2, on which the defect costs least in r²SCAN, to within 0.05 eV, at a charge of −2.", "At a charge of +3 at least one starting structure didn't settle, or moved atoms too far out for this cell, and is left out.", "The levels on the other sites are only for information, and are from r²SCAN's energies, counted from HSE06's valence-band top. On C1 it costs 1.16 eV more in mid-gap, and has (+3/+2) at 0.81 eV; (+2/+1) at 1.36 eV; (+1/−1) at 2.42 eV; (−1/−2) at 3.79 eV. On C3 it costs 0.82 eV more in mid-gap, and has (+4/+2) at 0.32 eV; (+2/+1) at 1.31 eV; (+1/−1) at 2.30 eV, though that isn't settled. On C3 the levels aren't settled, since at a charge of +3 a rearrangement reached the far half of the cell. Started from the same rearrangement, the perfect supercell gains nothing that matters in PBEsol, so the rearrangement is the defect's own, and reaches too far for this cell. So a lower state on another site may have been missed.", "Only the nearest neighbours are listed, so longer bonds may be left out.", "An element's sites are numbered in the order in which the structure lists them.", "Every value leaves out spin–orbit coupling, which in r²SCAN hardly changes the host's gap.", "The host was relaxed with its symmetry kept. On a coarser k-mesh that both codes took, VASP's gap with the supercell's PAW files differs from our DFT code's in HSE06 by −0.003 eV (−0.1%), and in DD-RSH-CAM by −0.001 eV (+0.0%).", "DD-RSH-CAM's share of exact exchange comes from the electronic permittivity in r²SCAN, and wasn't made self-consistent. Fitted to the screening in the random-phase approximation on r²SCAN's bands, its inverse range is 1.51 Å⁻¹.", "The search can miss a lower structure. In the quickest 59 settled defects of a random sample, twelve further random starting structures at each charge that they held lowered the least energy at some Fermi level by over 0.1 eV in 8, in r²SCAN's first supercell, and by up to 1.3 eV (26% of that gap). This record's search had no such random structures.", "To scale any error here, 0.1 eV is 2.6% of this crystal's gap in HSE06. The tests and other runs of ours that the methods' notes cite mostly used earlier builds of the programs."], "on r²SCAN": ["The band edges are HSE06's, by our DFT code, 3.8 eV apart, with the top placed by VASP. Aligned by the mean electrostatic potential, HSE06's valence-band top lies 0.43 eV below r²SCAN's, and its conduction-band bottom 0.13 eV above r²SCAN's, whose gap is 3.24 eV with the supercell's settings. Unless it is said below, a deep level stays put while those edges move, so its depth changes by that edge's shift.", "The defect's levels aren't settled, since at a charge of +3 a rearrangement reached the far half of the cell. Started from the same rearrangement, the perfect supercell gains nothing that matters in PBEsol, so the rearrangement is the defect's own, and reaches too far for this cell.", "The study goes on without counting those runs of the defect, so none of the numbers below is settled. As the Fermi level rises through the gap, the defect's charge goes from +2 to +1, then −2, then −3. (+2/+1) lies 1.11 eV above the valence-band top and 2.68 eV below the conduction-band bottom. (+1/−2) lies 2.54 eV above the valence-band top and 1.25 eV below the conduction-band bottom. It takes more than one electron at once (negative U), and there the charge 0 lies 0.15 eV higher and −1 lies 1.04 eV higher. (−2/−3) lies 3.46 eV above the valence-band top and 0.33 eV below the conduction-band bottom.", "At a charge of +2, with one unpaired electron and 54% of the atoms' spin on two B and one C, it has 3 B at 2.04 Å, where C had 4 B at 1.43 to 1.61 Å (of which 1 B is now 2.73 Å away), and lies 0.5 Å off the site, and one B atom has moved 2.0 Å away from the defect's site. At a charge of +1, it has 3 B at 2.04 Å, where C had 4 B at 1.43 to 1.61 Å (of which 1 B is now 2.69 Å away), and lies 0.5 Å off the site, and one B atom has moved 2.0 Å away from the defect's site. At a charge of −2, with one unpaired electron and 44% of the atoms' spin on two B and one C, it has 3 B at 2.06 Å, where C had 4 B at 1.43 to 1.61 Å (of which 1 B is now 2.89 Å away), and lies 0.5 Å off the site, and one B atom has moved 2.2 Å away from the defect's site. At a charge of −3, it has 3 B at 2.06 Å, where C had 4 B at 1.43 to 1.61 Å (of which 1 B is now 2.83 Å away), and lies 0.6 Å off the site, and one B atom has moved 2.1 Å away from the defect's site.", "Formation energy, not settled: 10.91 eV with the Fermi level in mid-gap (7.90 eV at the valence-band top and 8.71 eV at the conduction-band bottom), under the conditions of growth that favour the defect most, with chemical potentials, counted from the elements at 0 K, of −1.06 eV for I and −0.55 eV for C, in equilibrium with I₂ gas at 1000 K and 1 bar and solid B₁₃C₂ from the Materials Project.", "At a charge of +2 the defect can capture an electron from the conduction-band bottom, which frees 2.68 eV. Its luminescence isn't settled, since its levels aren't, so these numbers are only for information. The atoms then move, by 1.2 amu^½ Å in mass-weighted distance, and give 0.55 eV to phonons, so the emission peaks at 2.13 eV. Of that relaxation, 0.03 eV is the correction for the cell's size, mostly for the ions' polarisation beyond it. The motion and its forces are only those within the cell. By the forces that set off that motion, the phonons' mean energy is 74 meV, and so the Huang–Rhys factor is 7.5. That makes the band 0.47 eV wide at half its height in the cold, and 0.50 eV at 300 K. The two states' parabolas cross 2.1 eV up, which is the classical barrier to capture without light. Any error in HSE06's gap passes into these energies.", "These further numbers aren't settled. Another state at a charge of +3 isn't counted, since a rearrangement reached the far half of the cell. If it is counted, then by r²SCAN's own states, at +3, +2, +1, 0, −1, −2 and −3, (+3/+1) lies 1.59 eV below the conduction-band bottom. The formation energy in mid-gap is then 10.28 eV, under the conditions of growth that favour the defect most.", "The chemical potentials rest on energies at 0 K in r²SCAN, by our DFT code, of the elements, the host and any competing phases, each relaxed within its symmetry and searched for lower magnetic states in small cells. Those phases were picked from lists of known and predicted crystals by earlier calculations and learned potentials' estimates, so one may have been missed. Unmeasured cells that seem to be only the host with a little of the guest weren't counted."], "on HSE06": ["The defect's levels aren't settled, since at a charge of +3 a rearrangement reached the far half of the cell. Started from the same rearrangement, the perfect supercell gains nothing that matters in PBEsol, so the rearrangement is the defect's own, and reaches too far for this cell. The study goes on without counting those runs of the defect, so none of the numbers below is settled.", "Our DFT code then relaxed the perfect cell and eight of the defect's structures in HSE06, on the same lattice. The perfect cell's atoms hardly moved. The valence-band top and the gap of 3.81 eV are HSE06's by our DFT code for the crystal's own cell, whose atoms were relaxed likewise, but on a k-mesh and with its symmetry kept. That widened the gap by 0.01 eV.", "At each structure's end our DFT code searched for a lower electronic state, with the net spin free. The atoms were held in that search, so it can miss a state that is lower only once they have moved. For the states that count it found none more than 0.03 eV lower.", "As the Fermi level rises through the gap, the defect's charge goes from +2 to +1, then −2, then −3. (+2/+1) lies 0.94 eV above the valence-band top and 2.87 eV below the conduction-band bottom. (+1/−2) lies 2.46 eV above the valence-band top and 1.34 eV below the conduction-band bottom. It takes more than one electron at once (negative U), and there the charge 0 lies 0.21 eV higher and −1 lies 1.13 eV higher. (−2/−3) lies 3.34 eV above the valence-band top and 0.46 eV below the conduction-band bottom.", "Counting from the valence-band top, the study from r²SCAN's energies, in HSE06's gap of 3.80 eV on r²SCAN's structure, has (+2/+1) at 1.11 eV; (+1/−2) at 2.54 eV; (−2/−3) at 3.46 eV.", "At a charge of +2, with one unpaired electron and 42% of the atoms' spin on one C and two B, it has 3 B at 2.02 to 2.04 Å, where C had 4 B at 1.43 to 1.61 Å (of which 1 B is now 2.72 Å away), and lies 0.5 Å off the site, and one B atom has moved 2.0 Å away from the defect's site. At a charge of +1, it has 3 B at 2.03 Å, where C had 4 B at 1.43 to 1.61 Å (of which 1 B is now 2.68 Å away), and lies 0.5 Å off the site, and one B atom has moved 2.0 Å away from the defect's site. At a charge of −2, with one unpaired electron and 31% of the atoms' spin on two B and one C, it has 3 B at 2.05 Å, where C had 4 B at 1.43 to 1.61 Å (of which 1 B is now 2.88 Å away), and lies 0.6 Å off the site, and one B atom has moved 2.2 Å away from the defect's site. At a charge of −3, it has 3 B at 2.06 Å, where C had 4 B at 1.43 to 1.61 Å (of which 1 B is now 2.82 Å away), and lies 0.6 Å off the site, and one B atom has moved 2.1 Å away from the defect's site.", "The defect's own relaxation in HSE06 gained 0.01 eV at +3, 0.02 eV at +2, 0.02 eV at +1, 0.02 eV at 0, 0.02 eV at −1, 0.02 eV at −2 and 0.02 eV at −3.", "At a charge of 0 the defect can capture a hole from the valence-band top, which frees 2.68 eV. Its luminescence isn't settled, since its levels aren't, so these numbers are only for information. The atoms then move, by 0.8 amu^½ Å in mass-weighted distance, and give 0.30 eV to phonons, so the emission peaks at 2.37 eV. Of that relaxation, 0.02 eV is the correction for the cell's size, mostly for the ions' polarisation beyond it. The motion and its forces are only those within the cell. By the forces that set off that motion, the phonons' mean energy is 86 meV, and so the Huang–Rhys factor is 3.5. That makes the band 0.38 eV wide at half its height in the cold, and 0.39 eV at 300 K. The two states' parabolas cross 4.6 eV up, which is the classical barrier to capture without light. Any error in HSE06's gap passes into these energies. This capture is at the level (+1/0), 2.68 eV above the valence-band top and 1.13 eV below the conduction-band bottom. That isn't among the levels above, since the state at a charge of 0 misses being stable by 0.21 eV where it comes nearest. In that state, with one unpaired electron, it has 3 B at 2.04 Å, where C had 4 B at 1.43 to 1.61 Å (of which 1 B is now 2.68 Å away), and lies 0.5 Å off the site, and one B atom has moved 2.0 Å away from the defect's site.", "These further numbers aren't settled. Another state at a charge of +3 isn't counted, since a rearrangement reached the far half of the cell before the hybrid's own relaxation. If it is counted, then by HSE06's own states, at +3, +2, +1, 0, −1, −2 and −3, (+3/+1) lies 1.63 eV below the conduction-band bottom."], "on DD-RSH-CAM": ["The defect's levels aren't settled, since at a charge of +3 a rearrangement reached the far half of the cell. Started from the same rearrangement, the perfect supercell gains nothing that matters in PBEsol, so the rearrangement is the defect's own, and reaches too far for this cell. The study goes on without counting those runs of the defect, so none of the numbers below is settled.", "Our DFT code then relaxed the perfect cell and eight of the defect's structures in DD-RSH-CAM, on the same lattice. The perfect cell's atoms hardly moved. The valence-band top and the gap of 4.02 eV are DD-RSH-CAM's by our DFT code for the crystal's own cell, whose atoms were relaxed likewise, but on a k-mesh and with its symmetry kept. That narrowed the gap by 0.01 eV. DD-RSH-CAM's share of exact exchange falls from 100% at short range to 15% at long range, which is the inverse of the crystal's electronic permittivity, and is half way between at 0.3 Å.", "At each structure's end our DFT code searched for a lower electronic state, with the net spin free. The atoms were held in that search, so it can miss a state that is lower only once they have moved. For the states that count it found none more than 0.03 eV lower.", "As the Fermi level rises through the gap, the defect's charge goes from +2 to +1, then −2, then −3. (+2/+1) lies 1.05 eV above the valence-band top and 2.96 eV below the conduction-band bottom. (+1/−2) lies 2.56 eV above the valence-band top and 1.46 eV below the conduction-band bottom. It takes more than one electron at once (negative U), and there the charge 0 lies 0.21 eV higher and −1 lies 1.13 eV higher. (−2/−3) lies 3.43 eV above the valence-band top and 0.58 eV below the conduction-band bottom.", "Counting from the valence-band top, the study from r²SCAN's energies, in HSE06's gap of 3.8 eV, has (+2/+1) at 1.11 eV; (+1/−2) at 2.54 eV; (−2/−3) at 3.46 eV. That puts (+2/+1) 2.68 eV, (+1/−2) 1.25 eV and (−2/−3) 0.33 eV below HSE06's conduction-band bottom.", "At a charge of +2, with one unpaired electron and 41% of the atoms' spin on one C and two B, it has 3 B at 2.02 to 2.04 Å, where C had 4 B at 1.44 to 1.61 Å (of which 1 B is now 2.71 Å away), and lies 0.5 Å off the site, and one B atom has moved 2.0 Å away from the defect's site. At a charge of +1, it has 3 B at 2.03 Å, where C had 4 B at 1.44 to 1.61 Å (of which 1 B is now 2.68 Å away), and lies 0.5 Å off the site, and one B atom has moved 2.0 Å away from the defect's site. At a charge of −2, with one unpaired electron and 31% of the atoms' spin on two B and one C, it has 3 B at 2.05 Å, where C had 4 B at 1.44 to 1.61 Å (of which 1 B is now 2.87 Å away), and lies 0.6 Å off the site, and one B atom has moved 2.2 Å away from the defect's site. At a charge of −3, it has 3 B at 2.06 Å, where C had 4 B at 1.44 to 1.61 Å (of which 1 B is now 2.81 Å away), and lies 0.6 Å off the site, and one B atom has moved 2.1 Å away from the defect's site.", "The defect's own relaxation in DD-RSH-CAM gained 0.01 eV at +3, 0.01 eV at +2, 0.02 eV at +1, 0.01 eV at 0, 0.02 eV at −1, 0.02 eV at −2 and 0.02 eV at −3.", "At a charge of 0 the defect can capture a hole from the valence-band top, which frees 2.77 eV. Its luminescence isn't settled, since its levels aren't, so these numbers are only for information. The atoms then move, by 0.9 amu^½ Å in mass-weighted distance, and give 0.30 eV to phonons, so the emission peaks at 2.46 eV. By the forces that set off that motion, the phonons' mean energy is 86 meV, and so the Huang–Rhys factor is 3.5. That makes the band 0.38 eV wide at half its height in the cold, and 0.39 eV at 300 K. The two states' parabolas cross 5.0 eV up, which is the classical barrier to capture without light. Any error in DD-RSH-CAM's gap passes into these energies. This capture is at the level (+1/0), 2.77 eV above the valence-band top and 1.25 eV below the conduction-band bottom. That isn't among the levels above, since the state at a charge of 0 misses being stable by 0.21 eV where it comes nearest. In that state, with one unpaired electron, it has 3 B at 2.04 to 2.06 Å, where C had 4 B at 1.44 to 1.61 Å (of which 1 B is now 2.68 Å away), and lies 0.5 Å off the site, and one B atom has moved 2.0 Å away from the defect's site.", "These further numbers aren't settled. Another state at a charge of +3 isn't counted, since a rearrangement reached the far half of the cell before the hybrid's own relaxation. If it is counted, then by DD-RSH-CAM's own states, at +3, +2, +1, 0, −1, −2 and −3, (+3/+1) lies 1.73 eV below the conduction-band bottom."]}, "run_times": ["HSE06 single point, with a search for lower states, in our DFT code, 2 runs (120 atoms): 69 to 161 s each on 8 vCPUs (AMD EPYC).", "HSE06 relaxation, with a search for lower states, in our DFT code, 9 runs (120 atoms): 82 to 1,096 s each on 8 vCPUs (AMD EPYC, Intel Xeon).", "HSE06 band edges of the host in our DFT code (15 atoms): 17 s on 16 vCPUs (AMD EPYC).", "HSE06 relaxation of the host's own cell in our DFT code (15 atoms): 28 s on 8 vCPUs (AMD EPYC).", "HSE06 band edges of the host in our DFT code (15 atoms): 174 s on 8 vCPUs (Intel Xeon).", "DD-RSH-CAM single point, with a search for lower states, in our DFT code, 2 runs (120 atoms): 81 to 174 s each on 8 vCPUs (AMD EPYC).", "DD-RSH-CAM relaxation, with a search for lower states, in our DFT code, 9 runs (120 atoms): 95 to 1,817 s each on 8 vCPUs (AMD EPYC, Intel Xeon).", "DD-RSH-CAM band edges of the host in our DFT code (15 atoms): 22 s on 16 vCPUs (AMD EPYC).", "DD-RSH-CAM relaxation of the host's own cell in our DFT code (15 atoms): 44 s on 8 vCPUs (AMD EPYC).", "DD-RSH-CAM band edges of the host in our DFT code (15 atoms): 63 s on 8 vCPUs (AMD EPYC)."]}